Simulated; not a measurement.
{"formula": "K2NaNp2O7", "space_group": "Cmc2_1", "property": "magnetic ground state among collinear orders", "method": {"name": "r²SCAN", "program": "dft", "known_error": "On compounds of Ce, Yb and the actinides in our tests, it told rightly whether a magnet has a net moment or is an antiferromagnet in 29 of 41, and gave moments to 30 of 43 that have no magnetic order."}, "notes": ["The moments are spins alone, and a site's is that within a sphere whose radius is about 0.4 of its atom's shortest bond.", "A label such as Np1 counts that element's sites, in the structure's order.", "A partly filled 5f shell has several states in r²SCAN, and a calculation can end in one that is up to 0.1 eV per atom above the lowest, with another gap and another ranking of the magnetic orders. An order of the 5f electrons can distort a crystal far more here than it really does: in our tests it strained a cubic one by 3.5%.", "The moments on neptunium are the spins alone, without the orbital moment, which opposes the spin and is usually as large or larger. The real moments on neptunium, and their order, may be quite different, or they may vanish.", "r²SCAN puts the filled 5f levels of neptunium too high and the empty ones too low, so the real gap may be much wider than r²SCAN's, as it was by 1.5 to 2 eV in our tests of three dioxides."], "caution": "Some of these results are doubtful; see the notes after them.", "structure": {"cell": {"a": 6.041, "b": 21.627, "c": 6.071}, "sites": [["K", "4a", 0, 0.0604, 0], ["K", "4a", 0, 0.4393, 0.0018], ["Na", "4a", 0, 0.2513, 0.9515], ["Np", "4a", 0, 0.1531, 0.501], ["Np", "4a", 0, 0.3467, 0.5004], ["O", "4a", 0, 0.0625, 0.4978], ["O", "4a", 0, 0.2532, 0.515], ["O", "4a", 0, 0.4357, 0.4926], ["O", "8b", 0.239, 0.1562, 0.7447], ["O", "8b", 0.2453, 0.1566, 0.2633]], "relaxed_in": "r²SCAN", "starting_structure": "a calculated one from the Alexandria database"}, "values": {"magnetic_order": "antiferromagnetic", "kind_of_order_is_decided_in_this_method": true, "net_moment_μB_per_formula_unit": 0.0, "site_moments_μB": {"Np1": [1.05, -1.05], "Np2": [1.62, -1.62], "O2": [0.03, -0.03], "O1": [0.06, -0.06], "O3": [0.1, -0.1], "O5": [0.05, -0.05], "O4": [0.05, -0.05]}, "list_of_orders": [{"order": "spins opposed in all of the Np1–Np2 pairs at 4.19 Å, none at 4.28 Å, none of the Np1–Np1 pairs at 6.07 Å and none of the Np1–Np2 pairs at 7.28 Å", "energy_meV_per_magnetic_atom": -7.9}, {"order": "the ground state's order (spins opposed in all of the Np1–Np2 pairs at 4.19 Å, none at 4.28 Å, none of the Np1–Np1 pairs at 6.07 Å and all of the Np1–Np2 pairs at 7.28 Å)", "energy_meV_per_magnetic_atom": -7.9}, {"order": "spins opposed in all of the Np1–Np2 pairs at 4.19 Å, half at 4.28 Å, all of the Np1–Np1 pairs at 6.07 Å and half of the Np1–Np2 pairs at 7.28 Å", "energy_meV_per_magnetic_atom": -6.5}, {"order": "spins opposed in all of the Np1–Np2 pairs at 4.19 Å, all at 4.28 Å, none of the Np1–Np1 pairs at 6.07 Å and all of the Np1–Np2 pairs at 7.28 Å", "energy_meV_per_magnetic_atom": -3.8}, {"order": "parallel spins", "energy_meV_per_magnetic_atom": 0}]}, "ground_state": {"method": "r²SCAN", "program": "dft", "energy_above_hull_meV_per_atom": null}, "notes_on_the_results": {"notes": ["By their coarse meshes of k-points, the list's energies can be several meV off.", "The crystal's relaxation began in space group I4/mmm with 12 atoms in the primitive cell, and didn't keep that symmetry.", "Spins are opposed in all of the Np1–Np2 pairs at 4.19 Å and in none at 4.28 Å. The spins form alternating (010) layers, 4.2 to 6.6 Å apart. In the usual tetragonal axes of the undistorted crystal, they are (001) layers. The pairs that O bridges at over 140° are Np–O–Np at 4.19 Å (175°), all opposed; and Np–O–Np at 4.28 Å (176°), all parallel.", "This is the lowest state found from 19 collinear starts. The list's distances and energies, per Np, are from rougher runs with fewer k-points, on the structure relaxed from parallel spins. With the two compared states relaxed and with the full k-points, this state lies 7.9 meV per Np below parallel spins. The list leaves out further states, from −6.0 up.", "The f electrons can settle in several states here, and a plain start needn't reach the lowest. So after a first relaxation and search of the magnetic orders, the DFT code searched for it, on coarse settings and with no symmetry imposed. The r²SCAN structure and order were then found again, starting from that search's orbitals. A lower state may still exist, as in a larger cell. The starts and orders that this record tells of are the second search's. Each search of the orbitals was also tried with a negligible U, of 10⁻⁶ eV, which can change where it ends. The crystal isn't compared with competing phases, since their orbitals weren't searched in that way. The ground state wasn't run with spin–orbit coupling, since such a run can't be started from chosen orbitals here."]}}